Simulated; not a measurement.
{"step": "N–H + H′₂ → N–H′ + HH′", "site": "a dangling bond on N, backed by three Ga", "place": "0.8 Å into the GaN from interface 2, the N face, (000-1), of GaN under Si₃N₄", "stack": "Si₃N₄ on the polar faces of GaN", "series": ["the step X–H + H′₂ → X–H′ + HH′ (X is the site's own atom), at the dangling bonds in a stack of Si₃N₄ on the polar faces of GaN", "X–H + H′₂ → X–H′ + HH′ (X is the site's own atom), at the dangling bond that H164 leaves in a stack of Si₃N₄ on the polar faces of Al₀.₂₅Ga₀.₇₅N, and in stacks of the same bonding, by the channel's share of Al"], "model": "The clean cell has 292 atoms and is 11.5 × 11.5 Å in the plane. It repeats 12 Å of GaN and 11 Å of amorphous Si₃N₄, with no vacuum. In the plane the GaN has r²SCAN's lattice constant (a = 3.184 Å). The film is one small network of about 3.0 g/cm³, which stands in for the glass. 10% of its atoms are H, which its band edges and permittivity leave out. Interface 1 has 13 Ga–N bonds to the film. Interface 2 has seven N–Si bonds to the film, with three threefold N atoms left unbonded to it. Both faces' bonding was chosen by counting electrons, to fill every bond and to offset the crystal's polarisation. In r²SCAN the highest filled level, which lies mostly on N in the film, is 0.4 eV over the channel's valence edge. The cell has one twofold N atom, five fourfold N atoms and one fivefold Si atom. The cell is one of 48 networks that were annealed by switching bonds under a model of springs, with 21 H atoms on chosen sorts of site. The learned potential PET-MAD relaxed the lowest, and r²SCAN chose among eight for a low energy, a clean gap, a small field in the channel and a usual density. The cell was aged until 47 anneals and pushes with PET-MAD proposed nothing that r²SCAN put 0.01 eV lower. r²SCAN then relaxed its atoms and its period. A real interface has many local structures, and this is only one.", "method": "Plane-wave PAW DFT in our DFT code, with waves that fade out about a cutoff of 510 eV and end at 561, the one k-point (¼, ¼, ¼) and 0.01 eV of Gaussian smearing. A model of springs sketched routes for this step, with its possible partners and the sides from which they meet. A learned potential followed those, and proposed 3 routes. The meta-GGA r²SCAN took a single point at each one's top, and relaxed the ends of the lowest 1, with all atoms free in a fixed lattice. It ran a climbing-image nudged elastic band of five inner images on 1 of them. The screened hybrid HSE06 then relaxed that route's ends and band again. The values in the double range-separated hybrid HISS are single points on HSE06's structures. The values in r²SCAN+rVV10 and the GGA RPBE are single points on r²SCAN's structures. The periodic images of each stage's fitted dipole are removed by this study's own model of layered dielectrics. Every functional's start, top and end were solved with a search for lower electronic states. This is one step at one site of one model, and another mechanism can be lower. The energies have no vibrations, tunnelling or temperature.", "known_errors": "Against 10 measured activation energies of H₂'s reaction with dangling bonds and of the H's loss, with zero-point terms, HSE06 was 0.35 eV off on average (16% of their size). That missed our marks, but beat predicting no change between like cases. The others' mean misses were: HISS 0.36 eV (17%), r²SCAN 0.39 eV (18%). At the Si and Ge of a channel, its barriers counted from H₂ in the gas were on average 0.33 eV too low (21%), and its energies to free an H atom 0.48 eV too high (18%). Some of the measured barriers count from H₂ dissolved in the oxide, which could move that first error by 0.1 eV (6%) either way. Those are all in Si, SiGe, SiC or SiO₂, and no other material's, passivant's or step's energy was checked. In 162 cases drawn at random, a wider search from another seed found a top over 0.1 eV lower in r²SCAN for 11, by up to 1.05 eV (65% of its barrier). In 124 cases, VASP's r²SCAN barrier on the same structures differed by 0.01 eV on average (0.9%).", "notes": ["In HSE06 the path passes a well of at least 0.36 eV, so it is more than one step, and only one of its tops was climbed.", "In r²SCAN the path passes a well of at least 0.42 eV, so it is more than one step, and only one of its tops was climbed."], "conventions": "The reaction energy is the end's less the start's. Each is this route's own local minimum, with the reactants or the products side by side, and their lowest form can lie well under it. Atoms keep their numbers in the clean stack, but for added ones and the site's own H, which follow those, and z runs across the layers. Each near atom is given in one periodic image, so a bond may cross the cell's edge. An IAO charge is an atom's charge in our DFT code's intrinsic atomic orbitals.", "bonds_in_HSE06": {"broken": ["N6–H293", "H294–H295"], "formed": ["N6–H294", "H293–H295"]}, "barrier_eV": {"HSE06": 1.91, "HISS": 2.2, "r²SCAN": 1.76, "r²SCAN+rVV10": 1.74, "RPBE": 1.47}, "reverse_barrier_eV": {"HSE06": 1.91, "HISS": 2.2, "r²SCAN": 1.76, "r²SCAN+rVV10": 1.74, "RPBE": 1.47}, "reaction_energy_eV": {"HSE06": 0.0, "HISS": 0.0, "r²SCAN": 0.0, "r²SCAN+rVV10": 0.0, "RPBE": 0.0}, "eV over the neutral passivated site alone and H₂ in the gas": {"start": {"HSE06": 0.21, "HISS": 0.14, "r²SCAN": 0.13, "r²SCAN+rVV10": 0.01, "RPBE": 0.51}, "top": {"HSE06": 2.12, "HISS": 2.34, "r²SCAN": 1.89, "r²SCAN+rVV10": 1.74, "RPBE": 1.99}, "end": {"HSE06": 0.21, "HISS": 0.14, "r²SCAN": 0.13, "r²SCAN+rVV10": 0.01, "RPBE": 0.51}}, "agreement_of_the_functionals": {"spread_of_the_barrier": "0.73 eV, or 38% of HSE06's barrier", "all_give_the_reaction_energy_one_sign": true}, "paths": {"HSE06": {"distance_along_it_angstrom": [0.0, 1.28, 2.57, 3.37, 4.53, 5.68, 6.82], "uncorrected_energy_eV": [0.0, 1.92, 1.08, 1.08, 1.44, 0.33, 0.0], "lengths_angstrom": {"N6–H293": [1.02, 1.46, 2.67, 2.9, 2.99, 2.72, 3.0], "N6–H294": [3.0, 2.97, 2.97, 2.42, 1.74, 1.02, 1.02], "H293–H295": [2.28, 2.23, 1.85, 1.84, 1.47, 0.75, 0.75], "H294–H295": [0.75, 0.74, 0.75, 0.75, 0.78, 1.78, 2.41]}}, "r²SCAN": {"distance_along_it_angstrom": [0.0, 1.26, 2.36, 3.33, 4.48, 5.57, 6.73], "uncorrected_energy_eV": [0.0, 1.77, 1.07, 1.02, 1.44, 0.37, 0.0], "lengths_angstrom": {"N6–H293": [1.02, 1.46, 2.51, 2.88, 2.97, 2.72, 2.99], "N6–H294": [2.99, 2.97, 2.98, 2.37, 1.7, 1.02, 1.02], "H293–H295": [2.27, 2.22, 1.87, 1.85, 1.42, 0.75, 0.75], "H294–H295": [0.75, 0.74, 0.75, 0.75, 0.79, 1.77, 2.41]}}}, "hydrogen's_vibrations_in_r²SCAN": {"moving_atoms_with_all_others_held": ["H293", "H294", "H295"], "harmonic_modes_per_cm": {"start": [314, 388, 475, 515, 569, 942, 971, 3294, 4332], "top": ["1457i", 345, 382, 463, 505, 554, 1227, 1426, 4354], "end": [314, 389, 477, 519, 572, 942, 971, 3295, 4329]}, "zero_point_energy_to_add_eV": {"barrier": {"H": -0.158, "D": -0.112}, "reverse_barrier": {"H": -0.158, "D": -0.112}, "reaction_energy": {"H": 0.0, "D": 0.0}}}, "rates": {"about": "Estimates as (kT/h) exp(−barrier/kT), with any zero-point term above, and with no entropy or tunnelling. They are for atoms that already lie as at that end, so the supply of a reactant isn't in them. A barrier under 0.15 eV has none, nor has a path with no top between its ends, or an end that is held or that lies over a dip. The isotope ratio is from the harmonic partition functions of the modes above. An error of 0.1 eV is a factor of 18 at 125 °C, and of 6 at 400 °C.", "forward at 125 °C": {"log10_per_second": {"HSE06": -9.3, "HISS": -12.9, "r²SCAN": -7.4, "r²SCAN+rVV10": -7.1, "RPBE": -3.7}, "spread_in_decades": 9.2, "rate_over_that_with_D_for_every_moving_H": 4.1}, "forward at 400 °C": {"log10_per_second": {"HSE06": 0.0, "HISS": -2.1, "r²SCAN": 1.2, "r²SCAN+rVV10": 1.3, "RPBE": 3.3}, "spread_in_decades": 5.4, "rate_over_that_with_D_for_every_moving_H": 2.4}, "reverse at 125 °C": {"log10_per_second": {"HSE06": -9.3, "HISS": -12.9, "r²SCAN": -7.4, "r²SCAN+rVV10": -7.1, "RPBE": -3.7}, "spread_in_decades": 9.2, "rate_over_that_with_D_for_every_moving_H": 4.1}, "reverse at 400 °C": {"log10_per_second": {"HSE06": 0.0, "HISS": -2.1, "r²SCAN": 1.2, "r²SCAN+rVV10": 1.3, "RPBE": 3.3}, "spread_in_decades": 5.4, "rate_over_that_with_D_for_every_moving_H": 2.4}}, "electrons_in_HSE06": {"gap of GaN, eV": 3.21, "start": {"iao_charges": {"H293": 0.31, "H294": 0.02, "H295": -0.02, "N6": -0.83}}, "top": {"iao_charges": {"H293": 0.3, "H294": 0.03, "H295": -0.03, "N6": -0.87}}, "end": {"iao_charges": {"H293": -0.02, "H294": 0.31, "H295": 0.02, "N6": -0.83}}}, "ends_in_HSE06": {"start": [{"atom": "H293", "bonds_angstrom": {"N6": 1.021}}, {"atom": "H294", "bonds_angstrom": {"H295": 0.747}}, {"atom": "H295", "bonds_angstrom": {"H294": 0.747}}, {"atom": "N6", "bonds_angstrom": {"H293": 1.021, "Ga24": 1.931, "Ga21": 1.942, "Ga22": 1.953}, "bond_angles_degrees": [106.2, 106.6, 108.6, 108.8, 110.7, 115.4]}], "end": [{"atom": "H293", "bonds_angstrom": {"H295": 0.747}}, {"atom": "H294", "bonds_angstrom": {"N6": 1.021}}, {"atom": "H295", "bonds_angstrom": {"H293": 0.747}}, {"atom": "N6", "bonds_angstrom": {"H294": 1.021, "Ga24": 1.931, "Ga21": 1.942, "Ga22": 1.953}, "bond_angles_degrees": [106.2, 106.6, 108.6, 108.8, 110.7, 115.4]}]}, "near_atoms_in_HSE06_angstrom": {"start": {"H295": [-0.06, 0.15, 0.03], "H294": [-0.22, -0.49, 0.37], "H163": [1.54, 0.55, 1.39], "H293": [-1.55, 1.29, 1.31], "H168": [2.05, -1.24, 0.12], "N256": [-0.34, 2.55, -0.79], "N271": [1.41, 0.58, -2.19], "N288": [-0.93, -1.49, -2.2], "N11": [1.5, 0.51, 2.41], "N6": [-1.61, 1.29, 2.33], "Si227": [0.79, -1.07, -2.63], "N175": [-2.8, 0.01, -0.92], "N5": [-0.71, -1.79, 2.38], "Si222": [1.31, 2.4, -1.66], "Ga23": [0.99, -1.31, 2.91], "Ga21": [-1.99, -0.54, 2.86], "Ga24": [0.15, 1.77, 2.98], "H176": [-3.34, 0.87, -0.97], "N12": [0.53, 3.52, 2.26], "N3": [-3.74, -0.94, 2.02], "Ga22": [-2.93, 2.62, 2.88], "N36": [-2.08, -0.48, 4.84], "N37": [-2.96, 2.55, 4.85]}, "top, those over 0.1 Å from the start": {"H295": [0.0, 0.0, 0.0], "H294": [-0.18, -0.63, 0.35], "H293": [-1.18, 1.74, 0.73], "N256": [-0.72, 2.4, -0.32], "N6": [-1.54, 1.35, 2.1], "Si222": [1.4, 2.34, -1.67], "Ga21": [-1.94, -0.43, 2.72], "Ga22": [-2.85, 2.59, 2.79]}, "end, those over 0.1 Å from the start": {"H295": [-0.22, -0.49, 0.37], "H294": [-1.55, 1.29, 1.31], "H293": [-0.05, 0.15, 0.03]}}, "run_times": ["r²SCAN relaxation in our DFT code (292 atoms): 60 s on 16 vCPUs (AMD EPYC).", "r²SCAN single point with a search for lower states in our DFT code (292 atoms): 124 s on 16 vCPUs (AMD EPYC).", "sketches of the reaction's routes from a model of springs, 2 runs: 3 s each on 2 vCPUs (AMD EPYC, Intel Xeon).", "searches for saddles and their ends with a learned potential, and not DFT, 2 runs (294 atoms): 62 to 190 s each on one shared H100.", "r²SCAN single point in our DFT code, 9 runs (294 atoms): 65 to 126 s each on 16 vCPUs (AMD EPYC, AMD EPYC 9755, Intel Xeon, Intel Xeon 6975P-C, Intel Xeon Platinum 8375C, Intel Xeon Platinum 8488C).", "r²SCAN relaxation of a reaction's end in our DFT code, 4 runs (294 atoms): 90 to 169 s each on 16 vCPUs (AMD EPYC, AMD EPYC 9755, Intel Xeon).", "r²SCAN elastic band in our DFT code, 2 runs (294 atoms): 1,227 to 2,311 s each on 16 vCPUs (AMD EPYC, Intel Xeon).", "r²SCAN single point with a search for lower states in our DFT code, 3 runs (294 atoms): 12 to 15 s each on one H100.", "HSE06 relaxation in our DFT code (292 atoms): 520 s on 16 vCPUs (AMD EPYC).", "HSE06 single point with a search for lower states in our DFT code (292 atoms): 599 s on 32 vCPUs (AMD EPYC).", "HSE06 relaxation of a reaction's end in our DFT code, 2 runs (294 atoms): 18 s each on one H100.", "HSE06 elastic band in our DFT code (294 atoms): 148 s on one H100.", "HSE06 single point with a search for lower states in our DFT code, 3 runs (294 atoms): 40 to 47 s each on one H100.", "HISS single point with a search for lower states in our DFT code, 3 runs (294 atoms): 65 to 77 s each on one H100.", "HISS single point with a search for lower states in our DFT code (292 atoms): 620 s on 32 vCPUs (AMD EPYC).", "RPBE single point with a search for lower states in our DFT code, 3 runs (294 atoms): 11 to 13 s each on one H100.", "RPBE single point with a search for lower states in our DFT code (292 atoms): 113 s on 16 vCPUs (AMD EPYC).", "r²SCAN+rVV10 single point with a search for lower states in our DFT code, 3 runs (294 atoms): 12 to 14 s each on one H100.", "r²SCAN+rVV10 single point with a search for lower states in our DFT code (292 atoms): 159 s on 16 vCPUs (AMD EPYC).", "r²SCAN displacements of hydrogen in our DFT code, 3 runs (294 atoms): 610 to 811 s each on 16 vCPUs (AMD EPYC, Intel Xeon).", "search of the reaction's routes with the learned potential PET-MAD (294 atoms): 916 s on 16 vCPUs (Intel Xeon)."]}